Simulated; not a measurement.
{"property": "adsorption energy", "adsorbate": "SiH4", "adsorbate_name": "silane", "adsorbate_formula": "H4Si", "surface": "bare Mo(110)", "series": ["Adsorption of the hydrides of Si, P, S and Cl on bare Mo(110), changing the element", "Adsorption of the chlorosilanes on bare Mo(110), changing the number of Cl", "Adsorption of the dimethylaminosilanes on bare Mo(110), changing the number of amino groups", "Adsorption of SiHx on bare Mo(110), changing the number of H", "Adsorption of the compounds SiX4 on bare Mo(110), changing the ligands", "Adsorption of the compounds MH4 on bare Mo(110), changing the central atom M", "Adsorption of SiH4 on the close-packed faces of bare metals, changing the metal", "Adsorption of SiH4 on the metals, nitrides and oxides that meet in selective deposition, changing the surface"], "definition": "The energy of the slab with one adsorbate, less those of the relaxed clean slab and the free adsorbate, so that a negative one means binding. It has no zero-point, thermal or spin–orbit term.", "method": "Plane-wave PAW DFT, with a dipole correction and Gaussian smearing of 0.2 eV, extrapolated to none. r²SCAN+rVV10 relaxed the slabs at a cutoff of 570 eV with a Γ-centred 3×3 mesh. rev-vdW-DF2, vdW-DF2 and RPBE each relaxed the lowest structure and its references again, with no search of its own (so a looser form may be lower in it) and with the slab scaled to its own lattice, at 510 eV (570 for vdW-DF2). The free adsorbate is in a box, at Γ with 0.01 eV of smearing. The DFT code's cutoffs are the middle of a smooth edge, and its single points have its search for lower electronic states. The slab's runs have no spin.", "slab": "The slab was cut from the bulk crystal, with 4 atomic layers. The lowest 2 are held at the bulk's places. Its cell has 64 Mo, and one adsorbate on one side, which is 0.89 per nm².", "search": "The learned potential PET-MAD with D3 and another learned potential proposed poses from 208 starts and 56 further moves. DFT took a few steps in 6 trials, and went on to relax 2. The search was for the whole molecule, and didn't look for its reactions, whose products may lie much lower. Starts were put in contact, so a barrier may lie between the gas and a structure here.", "known_errors": "Against 16 measured energies of NH₃ and small organic molecules on Cu, Ag, Au and Pt, r²SCAN+rVV10 failed our check. It missed them by 0.22 eV on average (31% of their mean), always binding too strongly, and changes between like cases by 0.22 eV (42%). The other methods' errors in the energies were 11% in rev-vdW-DF2, 34% in vdW-DF2 and 55% in RPBE (4 cases). None of those adsorbates had Si. Against the RPA on its own structures, on Cu, Ru, Mo and TiN, r²SCAN+rVV10 bound molecules more strongly by 0.42 eV on average (44%, in 38 cases), and atoms and radicals by 0.45 eV (12%, in 17). rev-vdW-DF2 did so by 21% and 13%. In 70 random cases, two searches that were at least as thorough as this one differed by over 0.05 eV in five (by up to 1.2 eV, or about 50%), and in a sixth only one of them found a minimum with the molecule whole. So a lower structure is missed in a few per cent or more. In 25 cases, 1.3 to 2 times the area moved the energy by 0.02 eV on average (1%), and 0.19 at most. On ten metallic faces two more held layers moved CO's and O's energies by 0.06 eV on average (2%), and by 0.13 at most.", "doubts": ["Some of these results are doubtful; see the notes after them."], "adsorption_energy_eV": {"r²SCAN+rVV10": -2.78, "rev-vdW-DF2": -2.45, "vdW-DF2": -1.28, "RPBE": -1.87}, "agreement": "The 4 functionals agree on the sign. They span 1.50 eV, or 54% of r²SCAN+rVV10's value.", "lower_product_from_another_start": {"about": "So in r²SCAN+rVV10 the whole adsorbate is at best metastable. The barrier to this wasn't calculated and may be high, and other products may lie lower.", "binding": "It is split into SiH (bonded to the surface's Mo) and 3 × H (bonded to the surface's Mo). Within the adsorbate 3 Si–H bonds opened.", "energy_from_the_same_zero_eV": {"r²SCAN+rVV10": -3.22, "rev-vdW-DF2": -2.83, "vdW-DF2": -2.02, "RPBE": -2.18}}, "in_r²SCAN+rVV10": {"geometry": {"about": "A bond here is a distance within 0.4 Å of the sum of two covalent radii, or 0.3 Å with H.", "binding": "Its Si is bonded to 3 Mo of the surface; 3 of its H are each bonded to 1 Mo of the surface.", "bonds_to_the_surface": {"adsorbate Si (which had bonds to 4 H) to surface Mo": {"ang": [2.51, 2.51, 2.61], "bond_index_ICOBI": [0.43, 0.43, 0.28]}, "adsorbate H (which had bonds to 1 Si) to surface Mo": {"ang": [1.81, 1.81, 1.86], "bond_index_ICOBI": [0.34, 0.34, 0.3]}}, "height_of_its_lowest_Si_over_the_outermost_Mo_ang": 1.9, "its_most_changed_bonds_free_and_adsorbed_ang": {"Si–H": [[1.481, 1.749], [1.481, 1.748], [1.481, 1.699], [1.481, 1.481]]}, "largest_move_in_the_slab_but_for_H_ang": {"Mo": 0.11}, "shortest_distance_to_its_periodic_images_ang": 8.37}, "parts_of_the_energy_eV": {"straining_the_slab": 0.17, "straining_the_adsorbate": 2.63, "joining_the_two_in_those_shapes": -5.58}, "rVV10's_term_within_the_whole_eV": -0.28, "bader_charges_e": {"net_on_the_adsorbate's_atoms": -0.73, "at_its_closest_bonds_before_and_after": {"adsorbate Si (which had bonds to 4 H)": [2.77, 1.59], "adsorbate H (which had bonds to 1 Si)": [-0.69, -0.54], "surface Mo": [-0.07, 0.15]}}, "dipole_of_the_free_adsorbate_debye": 0.0, "work_function_clean_and_covered_eV": [4.74, 4.61], "d_band_centre_of_the_clean_site_from_the_fermi_level_eV": {"Mo": -0.22}, "vibrations": {"about": "Harmonic and unscaled. The slab is fixed but for atoms bonded to the adsorbate (unless 6.5 or more times as heavy as their partner), so some modes are partly the slab's. The zero-point change is with all of it fixed. The adsorbed list has only modes with over 12% of their kinetic energy on the adsorbate. Modes against the surface are rough, and those under 100 cm⁻¹ aren't listed.", "free_per_cm": [2243, 2243, 2242, 2233, 977, 977, 908, 907, 907], "adsorbed_per_cm": [2216, 1596, 1580, 1442, 1115, 1019, 961, 679, 584, 582, 382, 368, 329, 251, 218, 146, 118, 115], "change_of_zero_point_energy_on_adsorption_eV": -0.03}, "structure": {"about": "In Å, from the slab's nearest atom, with z along the outward normal.", "cell_ang": [[10.891, 0.0, 0.0], [-3.63, 10.268, 0.0], [0.0, 0.0, 24.0]], "adsorbate": ["Si -1.34 -1.01 1.86", "H -2.21 -2.53 1.77", "H -1.21 -1.10 3.33", "H -2.73 -0.03 1.86", "H -0.20 0.31 1.77"], "nearest_atoms_of_the_slab": ["Mo 0.00 0.00 0.00", "Mo -1.84 -2.61 0.00", "Mo -2.84 0.05 0.01", "Mo -0.95 2.57 -0.06", "Mo -4.59 -2.57 -0.06", "Mo 0.90 -2.59 -0.02", "Mo -5.51 0.00 -0.03", "Mo -3.68 2.58 -0.03", "Mo -0.92 -5.17 -0.03", "Mo 2.72 -0.02 -0.03", "Mo 1.79 2.56 -0.06", "Mo -3.66 -5.15 -0.06"]}}, "as_the_other_functionals_relaxed_it": {"rev-vdW-DF2": {"lattice_longer_by_percent": 0.1, "bond_from_its_Si_to_Mo_ang": 2.52}, "vdW-DF2": {"lattice_longer_by_percent": 2.7, "bond_from_its_Si_to_Mo_ang": 2.58}, "RPBE": {"lattice_longer_by_percent": 1.0, "bond_from_its_Si_to_Mo_ang": 2.53}}, "orbital_levels_from_the_vacuum_eV": {"about": "An empty level within 1.2 eV of the vacuum is left out.", "r²SCAN+rVV10": {"free_adsorbate": {"highest_filled": -8.83}}}, "notes_on_the_results": {"doubts": ["It counts as whole, but has 2 Si–H bonds stretched by over 18%, and so has gone part of the way to a reaction."]}, "runs_below": "They are those on the slab with its adsorbate, and any that ran out of memory. The references' had like inputs, and are left out with their warnings. The first steps were stopped after six on purpose, which the DFT code can call a failure.", "run_times": ["relaxations with a learned potential, and not DFT, 2 runs (69 atoms): 1 to 24 s each on one shared H100.", "anneals by molecular dynamics, and relaxations with a learned potential, and not DFT (69 atoms): 47 s on one shared H100.", "search for poses with the learned potential PET-MAD-S 1.6.0 and D3 (69 atoms): 448 s on 16 vCPUs (AMD EPYC).", "r²SCAN+rVV10 first steps from several poses in the DFT code, 3 runs (69 atoms): 177 to 858 s each on 8 vCPUs (AMD EPYC).", "r²SCAN+rVV10 relaxation (69 atoms): 220 s on 8 vCPUs (AMD EPYC).", "r²SCAN+rVV10 forces at displaced structures, for vibrations, in the DFT code (69 atoms): 3,863 s on 8 vCPUs (AMD EPYC).", "r²SCAN+rVV10 single point, 2 runs (69 atoms): 242 to 399 s each on 8 vCPUs (AMD EPYC).", "rev-vdW-DF2 relaxation, 2 runs (69 atoms): 132 to 136 s each on 8 vCPUs (AMD EPYC).", "rev-vdW-DF2 single point, 2 runs (69 atoms): 74 to 75 s each on 8 vCPUs (AMD EPYC).", "vdW-DF2 relaxation, 2 runs (69 atoms): 186 to 365 s each on 8 vCPUs (AMD EPYC).", "vdW-DF2 single point, 2 runs (69 atoms): 76 to 112 s each on 8 vCPUs (AMD EPYC).", "RPBE relaxation, 2 runs (69 atoms): 127 to 157 s each on 8 vCPUs (AMD EPYC).", "RPBE single point, 2 runs (69 atoms): 58 to 59 s each on 8 vCPUs (AMD EPYC)."]}